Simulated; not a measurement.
{"formula": "NiPtF2", "space_group": "R-3m", "property": "surface energy and work function", "of": {"face": "(0 1 -1 5)", "terminations": ["F, with Ni at 0.24 Å beneath it as cut", "Pt, with F at 0.84 Å beneath it as cut"]}, "method": {"name": "r²SCAN+rVV10 on a slab", "program": "dft", "known_error": "In our r²SCAN tests on four faces of Fe and Ni, work functions were 0.25 to 1.0 eV too low, and Fe's mean surface energy matched measurement; other magnets' are untested."}, "notes": ["The slab was started in the crystal's magnetic order, and no other was tried at the face.", "The surface stress is rough: in our test on one face of a metal, it went from 0.8 to 1.9 N/m with the mesh and the thickness.", "Layers, chains or molecules can stay where the learned potential left them, with forces under the limit, so the outer atoms' moves are unsure.", "The moments are sizes, for each element's outermost atoms, however deep those lie. Each is within a sphere whose radius is about 0.4 of its atom's shortest bond, so a change in that bond at the face changes the value by that alone.", "The cut breaks 7.6 Ni–F (1.96 Å) and 7.6 Pt–Pt (2.75 Å) bonds per nm², for the two new faces together.", "The slab's two sides differ, so its energy and stress are their means, and any pair of numbers is in the order of the terminations.", "In r²SCAN+U+rVV10 (U = 2.4 eV on Ni) the crystal is a metal. Here it's relaxed and cut without the U, which our slabs keep only for closed shells, or for magnets with a clear gap. The slab's d or f electrons may still have settled in other orbitals than the crystal's, which isn't checked directly.", "The slab's atoms weren't shaken in DFT, so any distortion that orders the orbitals at the face may have been missed. In our tests with a U on six faces whose ions have a choice of orbitals, shaking lowered two surface energies, by 12 and 23%.", "The slab is bare and stoichiometric. A learned potential (PET-OMat) chose its cut and starting positions, from which r²SCAN+rVV10 relaxed it, with its middle held. A reconstruction may have been missed, and no other thickness was tried.", "The values leave out spin–orbit coupling.", "The remaining notes are on the crystal's structure and ground state.", "Without a U, r²SCAN+rVV10 can turn an insulating oxide or halide with moments into a metal.", "The magnetic orders were compared without spin–orbit coupling, which is strong on Pt, and can change which is lowest.", "r²SCAN+rVV10 can give a metal moments that are too large, or that the real one lacks, and can choose the wrong order."], "caution": "Some of these results are doubtful; see the notes after them.", "values": {"mean_surface_energy_J_per_m2": 0.38, "work_function_eV": [4.99, 5.09], "mean_tensile_surface_stress_averaged_over_directions_N_per_m": -0.8, "outer_atoms_move_out_from_slab_middle_A": [{"F": 0.46}, {"Pt": -0.77}], "moment_within_spheres_of_topmost_atoms_μB": [{"Ni": 1.66, "Pt": 0.31}, {"Ni": 1.65, "Pt": 0.37}], "their_moment_within_spheres_in_the_crystal_μB": [{"Ni": 1.67, "Pt": 0.5}, {"Ni": 1.67, "Pt": 0.5}]}, "structure": {"cell": {"a": 2.75, "c": 25.954}, "sites": [["Ni", "3a", 0, 0, 0], ["Pt", "3b", 0, 0, 0.5], ["F", "6c", 0, 0, 0.3776]], "relaxed_in": "r²SCAN+rVV10", "starting_structure": "a calculated one from the Alexandria database", "slab": {"atoms": 24, "thickness_A": 13.0, "surface_cell": {"a": 2.75, "b": 9.62, "gamma": 81.8}}}, "ground_state": {"method": "r²SCAN+rVV10", "program": "dft", "energy_above_hull_meV_per_atom": 527, "magnetic_order": "ferromagnetic", "kind_of_order_is_decided_in_this_method": false}, "notes_on_the_results": {"notes": ["Relaxing moves Ni atoms by up to 1.1 Å, so the values are of a face that has rearranged, and may no longer end as it was cut.", "The remaining notes are on the crystal's structure and ground state.", "The magnetic order is undecided, since the lowest states are too close to rank with confidence."]}, "run_times": {"this_property": ["The learned potential PET-OMat, first guess at the structure, which DFT may not use (4 atoms): 7 s on 4 vCPUs (Intel Xeon).", "The learned potential PET-OMat, screening and relaxations of candidate slabs, 3 runs (at most 96 atoms): from 28 s (1 face) to 4.0 min (13 faces) on 16 vCPUs (AMD EPYC), summing to 6.6 min.", "r²SCAN+rVV10 relaxation in a fixed cell, 4 runs (spin-polarised, cell with vacuum): from 15 s (8 atoms, 196 k-points, 5 steps) to 4.5 min (56 atoms, 28 k-points, 7 steps) on 16 vCPUs (AMD EPYC), summing to 10 min.", "r²SCAN+rVV10 single point, 8 runs (spin-polarised): from 11 s (8 atoms, 400 k-points, cell with vacuum) to 5.4 min (56 atoms, 60 k-points, cell with vacuum) on 16 vCPUs, summing to 18 min.", "Together these used 9.2 vCPU-hours.", "These runs were for 4 cuts of its faces together."]}}